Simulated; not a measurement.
{"formula": "Cu(C4H4N2)(SCN)", "space_group": "P2_1", "property": "Seebeck coefficient against doping and temperature", "of": {"carriers": "electrons"}, "method": {"name": "Boltzmann equation at a constant relaxation time, on HSE06's bands with spin–orbit coupling, as our own script fitted them to its levels and r²SCAN's", "program": "The DFT code and BoltzTraP2 26.3.1", "known_error": "In our only tests with gaps over 1 eV in r²SCAN, on three oxides and TiCoSb, whose gaps reach 2.2 eV, it fell short of all 14 measured coefficients, typically by a third. Our checks add no k-points between the lines that a note describes, so a value can occasionally be off by several times what they show, above all where many bands cross near an edge, as in a supercell."}, "notes": ["Each mass is that of one parabolic band with as many electrons and the same conductivity or Seebeck coefficient.", "The values without an axis are for grains of all orientations side by side. In so low a symmetry the axes are the conductivity's principal ones, which are found anew at each doping and temperature.", "While one sign of carrier conducts, the coefficient depends on how the relaxation time changes with energy, and not on its length. The second set of values has scattering in proportion to the density of states, which in doped crystals missed measurements by more, nearly always falling short, and sometimes had the wrong sign.", "Doping only moves the Fermi level in the static crystal's bands, which is crude at 10²¹ per cm³. Phonon drag and polarons are left out, and whether the crystal can be so doped or so heated isn't calculated.", "The remaining notes are on the crystal's structure and ground state.", "r²SCAN+rVV10 puts Cu's and Ag's filled d levels too high, so such a compound's gap is typically 0.6 to 1.1 eV too narrow, and can close."], "caution": "Some of these results are doubtful; see the notes after them.", "values": {"net_doping_per_cm3": [1e+18, 1e+19, 1e+20, 1e+21], "seebeck_coefficient_microvolt_per_K": {"300 K": [-747, -549, -352, -166], "600 K": [-800, -602, -403, -203], "900 K": [-813, -615, -416, -214]}, "seebeck_coefficient_with_scattering_by_density_of_states_microvolt_per_K": {"300 K": [-689, -490, -293, -107], "600 K": [-770, -571, -373, -177], "900 K": [-810, -612, -413, -216]}, "seebeck_coefficient_by_axis_microvolt_per_K": {"best conducting": {"300 K": [-771, -573, -376, -189], "600 K": [null, null, null, null], "900 K": [null, null, null, null]}, "second": {"300 K": [-715, -517, -319, -128], "600 K": [-772, -574, -375, -175], "900 K": [-796, -598, -399, -197]}, "third": {"300 K": [null, null, null, null], "600 K": [null, null, null, null], "900 K": [null, null, null, null]}}, "conductivity_over_relaxation_time_1e18_per_ohm_m_s": {"300 K": [0.0028, 0.028, 0.28, 2.3], "600 K": [0.0016, 0.016, 0.16, 1.4], "900 K": [0.0011, 0.011, 0.11, 1.0]}, "conductivity_over_relaxation_time_by_axis_1e18_per_ohm_m_s": {"best conducting": {"300 K": [0.0045, 0.045, 0.45, 4.1], "600 K": [null, null, null, null], "900 K": [null, null, null, null]}, "second": {"300 K": [0.0036, 0.036, 0.35, 2.6], "600 K": [0.0016, 0.016, 0.16, 1.3], "900 K": [0.001, 0.01, 0.1, 0.89]}, "third": {"300 K": [null, null, null, null], "600 K": [null, null, null, null], "900 K": [null, null, null, null]}}, "fermi_level_above_the_conduction_band_bottom_eV": {"300 K": [-0.17, -0.11, -0.05, 0.02], "600 K": [-0.4, -0.28, -0.16, -0.04], "900 K": [-0.64, -0.46, -0.28, -0.09]}, "conductivity_mass_in_electron_masses": {"300 K": [10, 10, 10, 12], "600 K": [18, 18, 18, 19], "900 K": [25, 25, 25, 27]}, "seebeck_mass_in_electron_masses": {"300 K": [7.1, 7.1, 7.1, 7.1], "600 K": [5.4, 5.4, 5.3, 4.9], "900 K": [4.0, 4.0, 3.9, 3.6]}, "highest_power_factor_over_relaxation_time_1e10_W_per_m_K2_s": {"300 K": 6.4, "600 K": 6.0, "900 K": 4.8}, "doping_at_that_power_factor_per_cm3": {"300 K": 9e+20, "600 K": 1e+21, "900 K": 1e+21}, "seebeck_coefficient_at_that_power_factor_microvolt_per_K": {"300 K": -177, "600 K": -203, "900 K": -214}, "gap_of_these_bands_eV": 2.49}, "structure": {"cell": {"a": 3.695, "b": 10.457, "c": 8.198, "beta": 98.17}, "sites": [["Cu", "2a", 0.2016, 0, 0.0967], ["C", "2a", 0.1078, 0.8489, 0.5483], ["C", "2a", 0.194, 0.7192, 0.5462], ["C", "2a", 0.2881, 0.2895, 0.0848], ["C", "2a", 0.3052, 0.6728, 0.404], ["C", "2a", 0.3201, 0.7581, 0.2753], ["N", "2a", 0.1264, 0.928, 0.4229], ["N", "2a", 0.2335, 0.8818, 0.2854], ["N", "2a", 0.2443, 0.1789, 0.097], ["H", "2a", 0.019, 0.893, 0.6557], ["H", "2a", 0.1707, 0.6583, 0.6508], ["H", "2a", 0.3812, 0.5738, 0.3914], ["H", "2a", 0.403, 0.7285, 0.1595], ["S", "2a", 0.3452, 0.4447, 0.0697]], "relaxed_in": "r²SCAN+rVV10", "starting_structure": "a measured one from the Crystallography Open Database"}, "ground_state": {"method": "r²SCAN+rVV10", "program": "dft", "energy_above_hull_meV_per_atom": 309, "magnetic_order": "none"}, "notes_on_the_results": {"notes": ["The electrons are so heavy that they may hop rather than move in bands, which the calculation assumes.", "The bands are r²SCAN's, corrected by a fit to HSE06's own levels at 50 k-points. Near the edges the fit misses a point that is left out of it by about 8 meV, on average.", "The bands have a gap of 2.49 eV, against a gap of 1.47 eV in r²SCAN with spin–orbit coupling.", "Within 0.3 eV of their bottom, the conduction bands have minima at the zone-boundary point k = (0, 0, 0.5) (one valley), at the zone-boundary point k = (0.5, 0, −0.5) (one valley, 0.05 eV higher), at the zone-boundary point k = (0.5, 0.5, −0.5) (one valley, 0.06 eV higher) and at the zone-boundary point k = (0, 0.5, 0.5) (one valley, in one spin–orbit branch, 0.07 eV higher). Here k is in the reciprocal axes of the conventional cell. Valleys with a barrier of under 15 meV between them count as one. Where the coupling parts the spins, a valley that is named for a point may lie beside it. Where two bands cross, the interpolation can make the crossing look like a valley.", "The sums count the calculated bands' states within 1.2 eV of the band edges, with BoltzTraP2's limit on the Fermi function's argument (fd._FD_XMAX) set to 60. For the second set, our script finds the mean squared velocity at each energy in bins of 0.005 meV, on up to eight randomly shifted k-meshes.", "BoltzTraP2 interpolated the bands from 550 k-points that symmetry leaves distinct, and misses further points near the edges by about 1 meV. The crystal's lattice planes lie up to 10.5 Å apart, so each k-point near a band edge was put on a line of 12 across the zone, at right angles to those planes. As a check, the sums were repeated with lines of half as many, and with a Fourier series that is smoother from one line to the next, each time with other random shifts. That changes the given tables of Seebeck coefficients and conductivities by 5% or less, with a coefficient's size taken as at least 86 μV/K and at most 500. Any that it changes by over 5%, or doesn't give, is null, as is an axis's coefficient wherever its conductivity is. So is any mass or power factor that rests on one, or itself changes by over 10%, or whose best doping isn't settled.", "The highest power factor is sought among the dopings of 10¹⁷ to 10²¹ per cm³ that give the coefficient the carriers' own sign, and leave the Fermi level within 0.5 eV of the gap. At 600 and 900 K it is still rising at one of those limits.", "The remaining notes are on the crystal's structure and ground state.", "Its volume ends 7% smaller than in the measured structure from which it began. The calculation leaves out thermal and zero-point expansion."]}, "run_times": {"this_property": ["r²SCAN single point (28 atoms, 36 k-points): 20 s on 4 vCPUs (AMD EPYC).", "r²SCAN single point (28 atoms, 120 k-points): 16 s on 16 vCPUs (AMD EPYC).", "r²SCAN single point with band energies, 2 runs (28 atoms, 36 k-points): 10 s (bands at 24 k-points) and 17 s (bands at 98 k-points) on 16 vCPUs (AMD EPYC).", "r²SCAN single point with band energies (28 atoms, 36 k-points, bands at 10 k-points): 22 s on 4 vCPUs (AMD EPYC).", "r²SCAN+SOC single point with band energies, 6 runs (28 atoms, 36 k-points): from 15 s (bands at 3 k-points) to 61 s (bands at 80 k-points) on 16 vCPUs (AMD EPYC), summing to 3.5 min.", "Gaussian-process model of a hybrid's correction to the bands, 4 runs: 2 to 3 s each on 4 vCPUs (Intel Xeon), summing to 9 s.", "HSE06+SOC single point with band energies, 3 runs (28 atoms, 12 k-points, light settings): from 2.8 min (bands at 12 k-points) to 4.6 min (bands at 18 k-points) on 16 vCPUs (AMD EPYC), summing to 11 min.", "r²SCAN+SOC single point with band energies, 4 runs (28 atoms, 36 k-points, bands at 90 k-points): 74 to 94 s each on 16 vCPUs (Intel Xeon), summing to 5.7 min.", "BoltzTraP2, band interpolation and Boltzmann transport, 3 runs (28 atoms, 16 bands): from 23 s (550 irreducible k-points) to 25 s (343 irreducible k-points) on 4 vCPUs (Intel Xeon), summing to 73 s.", "BoltzTraP2, band interpolation and search for valleys (28 atoms, 16 bands, 196 irreducible k-points): 4 s on 4 vCPUs (Intel Xeon).", "Together these used 5.7 vCPU-hours."]}}